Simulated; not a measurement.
{"formula": "ZnTe", "space_group": "P6_3mc", "property": "point defect", "of": {"defect": "F on Te's site", "site": ["Te", "2b", "1/3", "2/3", 0.8438]}, "method": {"name": "DD-RSH-CAM supercell at one k-point, with the atoms held where r²SCAN+rVV10 left them after a search in PBEsol, and corrected for its size", "program": "VASP 6.6.1, with our DFT code for the band gap and the permittivities, and pydefect 0.10.1 for the correction", "known_error": "Seventeen donors' levels were 0.19 eV from measured ones on average, but the six deeper than 0.1 eV were 0.4 off and the worst 1.7."}, "notes": ["Charges from +1 to −1 were calculated, in a supercell of 112 atoms whose images lie 11.4 Å apart. There, at one mean-value k-point, away from Γ, VASP relaxed 13 defect structures with PBEsol, and then, with r²SCAN+rVV10, the best at each charge that the defect held. A relaxation stops, often at its first step in the second functional, once it is predicted to gain under 4 meV more in the first or 8 meV in the second, and that gain is counted. One that runs out of steps may have up to 50 meV left. The size correction (after Kumagai and Oba) uses a static permittivity of 10.2 to 10.3 by axis. Of three sites it is on the one that is lowest at a charge of +1, by 0.03 and 0.04 eV in PBEsol. Its other charges were started only there, and on another site its levels may differ. Of the four sites that Te has, only three were calculated.", "VASP then ran DD-RSH-CAM on four of the defect's structures and on the perfect cell, with the atoms held. Those are the states that were stable in r²SCAN or might become so, and the hybrid hasn't tested any other charge. The valence-band top is the perfect cell's highest level, moved by r²SCAN's step from its k-point to the true top, and the gap of 2.8 eV is DD-RSH-CAM's by our DFT code. These values leave out spin–orbit coupling, which narrows the ground state's gap by 0.27 eV. DD-RSH-CAM's share of exact exchange falls from 100% at short range to 13% at long range, which is the inverse of the crystal's electronic permittivity, and is half way between at 0.4 Å.", "Only the nearest neighbours are listed, so longer bonds may be left out.", "The remaining notes are on the crystal's structure and ground state.", "A crystal with this formula and space group has been made, but this one began from another, predicted structure, and needn't have the same arrangement of atoms.", "The gap in r²SCAN+rVV10 is typically 20 to 30% too narrow, by our tests.", "With spin–orbit coupling a gap in r²SCAN+rVV10 is usually too narrow, so it needn't be nearer the real one than the gap without."], "caution": "Some of these results are doubtful; see the notes after them.", "structure": {"cell": {"a": 4.297, "c": 28.127}, "sites": [["Zn", "2a", 0, 0, 0], ["Zn", "2b", "1/3", "2/3", 0.1248], ["Zn", "2b", "1/3", "2/3", 0.3752], ["Zn", "2b", "1/3", "2/3", 0.7499], ["Te", "2a", 0, 0, 0.0936], ["Te", "2b", "1/3", "2/3", 0.2184], ["Te", "2b", "1/3", "2/3", 0.4687], ["Te", "2b", "1/3", "2/3", 0.8438]], "relaxed_in": "r²SCAN+rVV10", "starting_structure": "a guess, made by putting other elements into another crystal's structure, and relaxing or resizing it with learned potentials"}, "values": {"host_band_gap_eV": 2.81, "stable_charges": [1, -1], "transition_levels": [{"charges": "+1/-1", "above_valence_band_eV": 1.52, "below_conduction_band_eV": 1.3}]}, "ground_state": {"method": "r²SCAN+rVV10", "program": "our DFT code", "energy_above_hull_meV_per_atom": 0, "magnetic_order": "none"}, "notes_on_the_results": {"notes": ["As the Fermi level rises through the gap, the defect's charge goes from +1 to −1. (+1/−1) lies 1.52 eV above the valence-band top and 1.30 eV below the conduction-band bottom. It takes more than one electron at once (negative U), and there the charge 0 lies 0.49 eV higher.", "Counting from the valence-band top, the study from r²SCAN+rVV10's energies, in HSE06's gap of 2.3 eV, has (+1/−1) at 1.21 eV. That puts (+1/−1) 1.11 eV below HSE06's conduction-band bottom.", "At a charge of +1, it has 2 Zn at 2.01 Å, where Te had 4 Zn at 2.64 Å (of which 2 Zn are now 3.71 to 3.85 Å away), and lies 0.9 Å off the site. At a charge of −1, it has 3 Zn at 2.00 to 2.78 Å, where Te had 4 Zn at 2.64 Å (of which 1 Zn is now 3.19 Å away), and lies 1.1 Å off the site, and one Zn atom has moved 1.3 Å towards the defect's site.", "Another form of this crystal is 1 meV per atom lower, so this one may be unstable to a distortion that this supercell can't hold."]}, "run_times": {"this_property": ["Our DFT code, r²SCAN DFPT permittivity and Born charges with their ground state (16 atoms, 49 k-points, 200-point k-mesh for the density and further k-points of its own for the field's response): 2.0 min on 16 vCPUs (AMD EPYC).", "Our DFT code, RPA@r²SCAN dielectric matrix at one q-point with its ground state (16 atoms, 4 k-points, 1,876 empty bands, 150 eV screening cutoff): 1.9 min on 16 vCPUs (Intel Xeon).", "Our DFT code, DD-RSH-CAM single point (16 atoms, 27 k-points): 1.7 min on 16 vCPUs (Intel Xeon).", "Our DFT code, DD-RSH-CAM's screened stand-in single point with band energies (16 atoms, 27 k-points, bands at 1 k-point): 3.0 min on 16 vCPUs (Intel Xeon).", "Our DFT code, r²SCAN single point, 2 runs (16 atoms): 14 s (27 k-points) and 42 s (162 k-points) on 4 vCPUs (AMD EPYC).", "Our DFT code, r²SCAN single point with band energies (16 atoms, 27 k-points, bands at 32 k-points): 18 s on 16 vCPUs (AMD EPYC).", "Our DFT code, r²SCAN single point with band energies (16 atoms, 27 k-points, bands at 3 k-points): 12 s on 4 vCPUs (AMD EPYC).", "Our DFT code, HSE06 single point with band energies (16 atoms, 27 k-points, bands at 1 k-point): 2.3 min on 16 vCPUs (Intel Xeon).", "Our DFT code, r²SCAN single point with band energies (16 atoms, 49 k-points, bands at 4 k-points): 15 s on 4 vCPUs (Intel Xeon).", "Our DFT code, r²SCAN DFPT Γ-point phonons, permittivity and Born charges with their ground state (16 atoms, 49 k-points, 200-point k-mesh for the density and further k-points of its own for the field's response): 2.6 min on 16 vCPUs (Intel Xeon).", "pydefect, finite-size charge corrections, 21 runs: 2 to 6 s each on 4 vCPUs (AMD EPYC), summing to 67 s.", "Its runs, timed or not, include those on the perfect crystal, and the semilocal search for the defect's structures."]}}